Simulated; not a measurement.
{"formula": "CdAl4Sb4S", "space_group": "R3m", "property": "effective masses", "method": {"name": "r²SCAN+rVV10 without spin–orbit coupling or phonons, as the bare bands' conductivity masses, averaged over each edge's carriers at 300 K", "program": "The DFT code and BoltzTraP2 26.3.1", "known_error": "In our tests against HSE06 with spin–orbit coupling, r²SCAN's mean masses were 8% off for the electrons of 12 semiconductors and 13% off for the holes of nine, which were mostly too light."}, "notes": ["A carrier's mass is the harmonic mean over directions.", "The distance to the next band is the least at one k-point, among the states within 0.1 eV of the edge.", "Spin–orbit coupling on its heavy atoms can change the masses markedly.", "Spin–orbit coupling splits a degenerate valence top, and can make the holes' density-of-states mass lighter.", "The remaining notes are on the crystal's structure and ground state.", "Without spin–orbit coupling, a narrow gap in r²SCAN+rVV10 of a compound of Sb, Te, Hg or Tl can be too wide as well as too narrow.", "With spin–orbit coupling a gap in r²SCAN+rVV10 is usually too narrow, so it needn't be nearer the real one than the gap without."], "structure": {"cell": {"a": 4.325, "c": 52.529}, "sites": [["Cd", "3a", 0, 0, 0], ["Al", "3a", 0, 0, 0.1961], ["Al", "3a", 0, 0, 0.3936], ["Al", "3a", 0, 0, 0.5973], ["Al", "3a", 0, 0, 0.7948], ["Sb", "3a", 0, 0, 0.1452], ["Sb", "3a", 0, 0, 0.5465], ["Sb", "3a", 0, 0, 0.744], ["Sb", "3a", 0, 0, 0.9475], ["S", "3a", 0, 0, 0.3504]], "relaxed_in": "r²SCAN+rVV10", "starting_structure": "a calculated one, made by putting other elements into a structure from the Materials Project or the Crystallography Open Database and relaxing it with the learned potential PET-OMat"}, "values": {"electron_mass_mₑ": 0.21, "electron_masses_by_direction_mₑ": {"in the ab plane": 0.25, "along c": 0.16}, "electron_density_of_states_mass_mₑ": 0.19, "effective_density_of_conduction_states_at_300_K_per_cm3": 2.2e+18, "conduction_bottom_at": "Γ", "distance_to_the_next_conduction_band_eV": 0.87, "hole_mass_mₑ": 0.57, "hole_masses_by_direction_mₑ": {"in the ab plane": 0.39, "along c": 7.7}, "hole_density_of_states_mass_mₑ": 1.3, "effective_density_of_valence_states_at_300_K_per_cm3": 3.5e+19, "valence_top_at": "Γ", "distance_to_the_next_valence_band_eV": 0.0}, "ground_state": {"method": "r²SCAN+rVV10", "program": "dft", "energy_above_hull_meV_per_atom": 17, "magnetic_order": "none"}, "notes_on_the_results": {"notes": ["Two bands meet at the valence top."]}, "run_times": {"this_property": ["r²SCAN+rVV10 single point with band energies (10 atoms, 100 k-points, bands at 28 k-points): 21 s on 4 vCPUs (AMD EPYC).", "r²SCAN+rVV10 single point with band energies, 5 runs (10 atoms, 100 k-points): from 21 s (bands at 94 k-points) to 33 s (bands at 320 k-points) on 16 vCPUs, summing to 2.3 min.", "BoltzTraP2, band interpolation and Boltzmann transport (10 atoms, 6 bands, 419 irreducible k-points): 9 s on 4 vCPUs (Intel Xeon).", "Together these used 39 vCPU-minutes."]}}